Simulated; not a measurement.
{"material": "amorphous Al₀.₇Si₀.₃O₁.₆₅ on InP", "family": "amorphous insulators on silicon, germanium and other cubic channels", "design": {"channel": "InP", "host": "Al", "guest": "Si", "share": 0.3, "nitrogen": 0}, "what": "one periodic stack of amorphous Al₀.₇Si₀.₃O₁.₆₅ and InP(001), with two interfaces", "formula": "Al44In48O116P40Si19", "method": "A stack is periodic, with two abrupt interfaces on InP(001), and has no native oxide, interlayer, hydrogen or fixed charge. Both of the channel's faces end in In. The insulator has just enough extra anions to take the electrons of the faces' cut bonds. The insulator was melted and quenched between the faces by the learned potential PET-MAD, with every mass set to 25 u, under restraints that keep the channel whole, its back bonds free of anions, the anions apart and the film unpolarised. Then r²SCAN relaxed it for up to about eight steps at one k-point, with the channel's inner planes held, and lined up the two sides by the potentials at their atoms. The insulator's edges are medians over 6 cells of the glass alone, which PET-MAD quenched and r²SCAN relaxed. They are from PBE0 with 1/ε∞ of exact exchange, in one snapshot of PET-MAD's zero-point and 300 K vibrations. The channel's edges are HSE06's at r²SCAN's lattice, with the valence edge raised as spin–orbit coupling raises r²SCAN's. The code is our DFT code, but for the channel's lattice and spin–orbit shift and the glass's ε∞, which are VASP's.", "check_against_measurements": {"summary": "This method failed its check, against internal photoemission from one group on 12 channels and photoemission from seven groups on silicon. Between channels, a change in the insulator's conduction edge over the channel's valence edge was 0.68 eV off (root mean square), where 0.5 was allowed and predicting no change gives 0.70. A change of insulator was 0.69 eV off for electrons, against 0.64, and 0.87 for holes, against 0.92. Without silica, both were about twice as far off as predicting no change. Against internal photoemission, the conduction edges of insulators other than silica lay 0.5 eV too low on silicon, on average, and 0.5 eV too high on germanium. Barriers for holes were 0.7 eV too high on average, and Al₂O₃'s and HfO₂'s on silicon 0.9 to 2.3 eV too high. Nine of the alloy channels weren't compared, SiGe among them. The channel's gap, which the barrier for electrons subtracts, is unchecked, as are the density, the permittivity and the bonds.", "properties": {}}, "caveats": ["The potential feels no long-range field, and it sets where the ions near the interface end up, and so the interface's dipole. Melting eight pairs again in r²SCAN moved their mean barriers by up to 0.7 eV, and the standard errors leave that out.", "A stack has a gap if r²SCAN gives it over 0.3 eV at its one k-point. The others are averaged in, and the mean is unsound if they are the majority.", "By our own rule, a cell is partly crystallised if its cations' strongest Bragg peak is over half a perfect crystal's. Glassy ones have 0.15 to 0.4 of it, and some lie between.", "The hybrid's gaps of these glasses can miss those of real films by about 2 eV either way. Silica's is 9.9 eV against a measured 8.9 (Afanas'ev and Stesmans, 2000)."], "against_photoemission": "This very pair wasn't compared. In the check's Al₂O₃ on InP, the insulator's conduction edge over the channel's valence edge is within 0.1 eV of one group's measured value, and the barrier for holes is 1.08 eV above what follows from that group's gap of the insulator. This design may miss by another amount.", "this_stack": {"electron_barrier_ev": 3.771, "hole_barrier_ev": 2.764, "r2scan_gap_at_one_k_point_ev": 1.841}, "mean_of_all_stacks": {"electron_barrier_ev": 3.497, "hole_barrier_ev": 3.041, "percent_with_a_gap": 100.0}, "partly_crystallised": false, "strongest_bragg_peak_of_the_cations": 0.198, "mean_atom_of_the_channel_faces": {"bonds_to_insulator_anions": 2.438, "bonds_to_insulator_cations": 0.375, "bonds_along_the_face": 0.0, "share_with_under_four_bonds": 0.0}, "largest_force_left_ev_angstrom": 0.128, "quench_ps": 13.8, "structure_from_learned_potential": {"lattice_angstrom": [[11.81, 0.0, 0.0], [0.0, 11.81, 0.0], [0.0, 0.0, 32.71]], "sites_fractional": [["In", 0.0129, 0.0327, 0.4549], ["In", 0.2422, 0.2338, 0.4467], ["In", 0.9941, 0.4824, 0.4514], ["In", 0.2794, 0.7829, 0.4449], ["In", 0.5356, 0.0299, 0.4467], ["In", 0.7782, 0.2395, 0.4485], ["In", 0.5064, 0.5078, 0.4448], ["In", 0.7405, 0.7395, 0.452], ["P", 0.1236, 0.3707, 0.4032], ["P", 0.3848, 0.1301, 0.4048], ["P", 0.1277, 0.8913, 0.4073], ["P", 0.3779, 0.6344, 0.4035], ["P", 0.6351, 0.3728, 0.4071], ["P", 0.8863, 0.1203, 0.3986], ["P", 0.6316, 0.877, 0.4052], ["P", 0.8821, 0.6277, 0.4089], ["In", 0.002, 0.2525, 0.3572], ["In", 0.2544, 0.0049, 0.3601], ["In", 0.005, 0.756, 0.3627], ["In", 0.25, 0.5019, 0.361], ["In", 0.507, 0.2591, 0.3604], ["In", 0.752, 0.9987, 0.359], ["In", 0.5053, 0.7576, 0.3596], ["In", 0.7546, 0.5036, 0.3621], ["P", 0.125, 0.125, 0.3159], ["P", 0.375, 0.375, 0.3159], ["P", 0.125, 0.625, 0.3159], ["P", 0.375, 0.875, 0.3159], ["P", 0.625, 0.125, 0.3159], ["P", 0.875, 0.375, 0.3159], ["P", 0.625, 0.625, 0.3159], ["P", 0.875, 0.875, 0.3159], ["In", 0.0, 0.0, 0.2708], ["In", 0.25, 0.25, 0.2708], ["In", 0.0, 0.5, 0.2708], ["In", 0.25, 0.75, 0.2708], ["In", 0.5, 0.0, 0.2708], ["In", 0.75, 0.25, 0.2708], ["In", 0.5, 0.5, 0.2708], ["In", 0.75, 0.75, 0.2708], ["P", 0.125, 0.375, 0.2257], ["P", 0.375, 0.125, 0.2257], ["P", 0.125, 0.875, 0.2257], ["P", 0.375, 0.625, 0.2257], ["P", 0.625, 0.375, 0.2257], ["P", 0.875, 0.125, 0.2257], ["P", 0.625, 0.875, 0.2257], ["P", 0.875, 0.625, 0.2257], ["In", 0.0, 0.25, 0.1805], ["In", 0.25, 0.0, 0.1805], ["In", 0.0, 0.75, 0.1805], ["In", 0.25, 0.5, 0.1805], ["In", 0.5, 0.25, 0.1805], ["In", 0.75, 0.0, 0.1805], ["In", 0.5, 0.75, 0.1805], ["In", 0.75, 0.5, 0.1805], ["P", 0.125, 0.125, 0.1354], ["P", 0.375, 0.375, 0.1354], ["P", 0.125, 0.625, 0.1354], ["P", 0.375, 0.875, 0.1354], ["P", 0.625, 0.125, 0.1354], ["P", 0.875, 0.375, 0.1354], ["P", 0.625, 0.625, 0.1354], ["P", 0.875, 0.875, 0.1354], ["In", 0.0012, 0.0026, 0.0892], ["In", 0.2562, 0.2461, 0.0891], ["In", 0.9982, 0.5024, 0.0924], ["In", 0.244, 0.7587, 0.09], ["In", 0.4941, 0.0096, 0.0882], ["In", 0.7492, 0.2487, 0.0898], ["In", 0.4955, 0.5068, 0.0919], ["In", 0.749, 0.7508, 0.0913], ["P", 0.1272, 0.3804, 0.0506], ["P", 0.3827, 0.1389, 0.0374], ["P", 0.1443, 0.9053, 0.0429], ["P", 0.3616, 0.6216, 0.0463], ["P", 0.6285, 0.3872, 0.0496], ["P", 0.8777, 0.1284, 0.0402], ["P", 0.6231, 0.8757, 0.0468], ["P", 0.8865, 0.6373, 0.0474], ["In", 0.0208, 0.2563, 0.0013], ["In", 0.2582, 0.0374, 0.9795], ["In", 0.027, 0.7597, 0.0076], ["In", 0.2281, 0.505, 0.9982], ["In", 0.4825, 0.3078, 0.9985], ["In", 0.7632, 0.978, 0.0015], ["In", 0.4691, 0.7703, 0.0093], ["In", 0.7747, 0.4949, 0.0072], ["O", 0.1113, 0.8874, 0.8639], ["O", 0.9399, 0.4417, 0.5524], ["Al", 0.4562, 0.3333, 0.7385], ["O", 0.385, 0.5532, 0.6828], ["Al", 0.6462, 0.9226, 0.8246], ["O", 0.9283, 0.4228, 0.9823], ["Si", 0.5802, 0.5142, 0.7812], ["O", 0.2493, 0.5014, 0.6197], ["O", 0.7176, 0.3006, 0.7065], ["O", 0.7011, 0.9787, 0.873], ["O", 0.3756, 0.7333, 0.7614], ["O", 0.8879, 0.1266, 0.4872], ["O", 0.7454, 0.8178, 0.8189], ["Si", 0.25, 0.4508, 0.4947], ["O", 0.8631, 0.034, 0.56], ["Si", 0.4247, 0.9303, 0.5185], ["O", 0.297, 0.6935, 0.5712], ["O", 0.6605, 0.0431, 0.9542], ["Al", 0.0013, 0.1333, 0.8245], ["O", 0.7228, 0.8871, 0.5736], ["O", 0.2998, 0.1805, 0.5385], ["O", 0.6739, 0.0602, 0.7193], ["Al", 0.3998, 0.8317, 0.9294], ["O", 0.5674, 0.8301, 0.6229], ["Al", 0.6243, 0.6735, 0.9326], ["O", 0.7922, 0.2578, 0.5403], ["O", 0.846, 0.5898, 0.6085], ["Al", 0.0782, 0.6822, 0.6868], ["O", 0.1391, 0.1119, 0.834], ["O", 0.1522, 0.548, 0.484], ["O", 0.4816, 0.5054, 0.6008], ["Al", 0.8109, 0.4091, 0.5262], ["O", 0.8788, 0.8566, 0.9786], ["Al", 0.4002, 0.9577, 0.7995], ["O", 0.8369, 0.6129, 0.8412], ["Al", 0.9967, 0.21, 0.7291], ["Al", 0.7413, 0.1818, 0.7395], ["O", 0.1917, 0.7641, 0.5005], ["Si", 0.9734, 0.4285, 0.6727], ["O", 0.9763, 0.2364, 0.7843], ["Al", 0.3479, 0.5569, 0.5858], ["O", 0.1274, 0.4179, 0.9448], ["Al", 0.158, 0.2184, 0.5324], ["O", 0.502, 0.1675, 0.9107], ["O", 0.8076, 0.6917, 0.7592], ["O", 0.8189, 0.5808, 0.5191], ["Al", 0.0095, 0.3408, 0.5816], ["Al", 0.2814, 0.8365, 0.5856], ["Si", 0.8843, 0.1578, 0.5347], ["O", 0.4255, 0.0053, 0.7519], ["O", 0.6562, 0.5527, 0.9658], ["Si", 0.863, 0.3248, 0.7946], ["O", 0.912, 0.1873, 0.8617], ["O", 0.5494, 0.6398, 0.7992], ["O", 0.635, 0.329, 0.62], ["Si", 0.8297, 0.7187, 0.8064], ["O", 0.6443, 0.5846, 0.8912], ["O", 0.2153, 0.3574, 0.673], ["Al", 0.5141, 0.5106, 0.6595], ["O", 0.5185, 0.1751, 0.6791], ["O", 0.2868, 0.9112, 0.8296], ["Al", 0.4463, 0.3011, 0.8836], ["O", 0.8599, 0.4278, 0.7638], ["O", 0.3558, 0.4194, 0.4657], ["O", 0.793, 0.8595, 0.4905], ["O", 0.9851, 0.3419, 0.7085], ["O", 0.6147, 0.6206, 0.4774], ["O", 0.4084, 0.8859, 0.4716], ["O", 0.2989, 0.9302, 0.5398], ["O", 0.367, 0.8934, 0.9773], ["O", 0.219, 0.6544, 0.6998], ["O", 0.9618, 0.7548, 0.8177], ["Al", 0.246, 0.3486, 0.6196], ["Si", 0.2392, 0.2325, 0.6988], ["O", 0.9063, 0.9993, 0.9175], ["O", 0.6488, 0.5643, 0.6515], ["O", 0.0058, 0.2074, 0.5509], ["Al", 0.6371, 0.931, 0.918], ["O", 0.9161, 0.7711, 0.5633], ["O", 0.4792, 0.982, 0.6735], ["O", 0.5301, 0.2058, 0.7602], ["O", 0.3472, 0.8731, 0.6285], ["O", 0.9124, 0.7948, 0.8921], ["O", 0.8652, 0.3764, 0.8406], ["O", 0.4322, 0.0963, 0.5955], ["Al", 0.1514, 0.8931, 0.5242], ["O", 0.1456, 0.6478, 0.9737], ["O", 0.9718, 0.3626, 0.6304], ["O", 0.5027, 0.8536, 0.5473], ["Si", 0.9349, 0.8743, 0.9332], ["O", 0.8438, 0.4898, 0.6802], ["Al", 0.1509, 0.7216, 0.927], ["O", 0.4602, 0.76, 0.6862], ["O", 0.1549, 0.3123, 0.5799], ["Si", 0.3993, 0.2067, 0.5699], ["Al", 0.7985, 0.0112, 0.693], ["O", 0.2837, 0.0294, 0.9063], ["O", 0.993, 0.7302, 0.7242], ["O", 0.3251, 0.2725, 0.733], ["O", 0.8751, 0.1268, 0.7175], ["O", 0.762, 0.2356, 0.7876], ["O", 0.4906, 0.9291, 0.9032], ["Al", 0.2013, 0.006, 0.8604], ["O", 0.4938, 0.4157, 0.9094], ["Si", 0.7492, 0.0139, 0.5923], ["O", 0.8592, 0.3835, 0.4745], ["O", 0.43, 0.078, 0.833], ["O", 0.3771, 0.3109, 0.6008], ["Si", 0.4435, 0.7232, 0.8037], ["Al", 0.9731, 0.8764, 0.8474], ["O", 0.2933, 0.5135, 0.5364], ["O", 0.7494, 0.4032, 0.8974], ["O", 0.4656, 0.4444, 0.7721], ["Al", 0.5677, 0.3867, 0.5793], ["Al", 0.3626, 0.6821, 0.7126], ["Si", 0.8443, 0.299, 0.8839], ["Al", 0.7625, 0.4395, 0.7249], ["Al", 0.6007, 0.1486, 0.5285], ["O", 0.5242, 0.2675, 0.8387], ["O", 0.5121, 0.3858, 0.6896], ["O", 0.068, 0.6304, 0.563], ["Al", 0.4211, 0.0597, 0.8885], ["O", 0.6258, 0.0589, 0.8046], ["Al", 0.9633, 0.6555, 0.8723], ["Al", 0.1881, 0.6389, 0.5316], ["Si", 0.534, 0.1611, 0.8091], ["O", 0.1155, 0.675, 0.8762], ["O", 0.3502, 0.6982, 0.8381], ["O", 0.1444, 0.1243, 0.4851], ["O", 0.1356, 0.8622, 0.5762], ["O", 0.4894, 0.0499, 0.5115], ["Al", 0.2331, 0.7779, 0.8549], ["O", 0.0158, 0.9303, 0.5085], ["O", 0.6454, 0.1523, 0.4767], ["Al", 0.6264, 0.4466, 0.926], ["Al", 0.8296, 0.0648, 0.8767], ["O", 0.1761, 0.3363, 0.4984], ["Al", 0.2332, 0.3044, 0.9389], ["O", 0.9152, 0.0041, 0.8318], ["O", 0.6616, 0.4601, 0.815], ["O", 0.5143, 0.2639, 0.5467], ["O", 0.1304, 0.1689, 0.7164], ["O", 0.288, 0.1596, 0.6604], ["O", 0.6317, 0.6852, 0.5633], ["Al", 0.5231, 0.0694, 0.7206], ["Si", 0.4631, 0.8572, 0.6538], ["O", 0.0684, 0.5297, 0.6748], ["Al", 0.9144, 0.6, 0.5611], ["O", 0.6865, 0.8054, 0.9358], ["Si", 0.7799, 0.5934, 0.6509], ["Si", 0.6065, 0.8108, 0.5768], ["O", 0.508, 0.853, 0.8132], ["O", 0.3046, 0.2742, 0.8947], ["Si", 0.8614, 0.7568, 0.719], ["Al", 0.4192, 0.1027, 0.6481], ["O", 0.276, 0.7822, 0.9085], ["Al", 0.6083, 0.2889, 0.6688], ["O", 0.7823, 0.0212, 0.6391], ["O", 0.6488, 0.5217, 0.738], ["O", 0.0644, 0.8351, 0.9455], ["O", 0.629, 0.3071, 0.9605], ["Si", 0.9904, 0.4419, 0.9371], ["Al", 0.2332, 0.5168, 0.6742], ["Al", 0.8793, 0.8841, 0.5314], ["O", 0.9556, 0.5564, 0.9137], ["O", 0.6606, 0.4465, 0.5406], ["O", 0.6579, 0.0957, 0.5731], ["O", 0.807, 0.7048, 0.6772], ["O", 0.8354, 0.8888, 0.7165], ["Al", 0.0392, 0.7591, 0.5931], ["O", 0.9505, 0.327, 0.9144], ["O", 0.0628, 0.7548, 0.6429], ["Al", 0.7322, 0.5092, 0.8567], ["O", 0.1593, 0.1887, 0.9656], ["Al", 0.6718, 0.592, 0.5265], ["Al", 0.638, 0.181, 0.9327], ["O", 0.4841, 0.7173, 0.9473], ["O", 0.7548, 0.1918, 0.9], ["O", 0.3289, 0.37, 0.9757]]}, "structure_after_r2scan": {"lattice_angstrom": [[11.81, 0.0, 0.0], [0.0, 11.81, 0.0], [0.0, 0.0, 32.71]], "sites_fractional": [["In", 0.0026, 0.0151, 0.4572], ["In", 0.2282, 0.2177, 0.4462], ["In", 0.9846, 0.4685, 0.454], ["In", 0.2711, 0.7661, 0.4468], ["In", 0.5242, 0.0164, 0.4485], ["In", 0.7692, 0.2221, 0.4509], ["In", 0.5014, 0.4977, 0.445], ["In", 0.7331, 0.7254, 0.4541], ["P", 0.1175, 0.3637, 0.4046], ["P", 0.3798, 0.1224, 0.4057], ["P", 0.1235, 0.8805, 0.4089], ["P", 0.3749, 0.626, 0.4034], ["P", 0.6323, 0.3638, 0.4083], ["P", 0.8837, 0.1118, 0.4001], ["P", 0.6291, 0.8689, 0.4069], ["P", 0.8784, 0.6181, 0.4106], ["In", 0.996, 0.2468, 0.3578], ["In", 0.2486, 0.9976, 0.3609], ["In", 0.9996, 0.7493, 0.3633], ["In", 0.2448, 0.4958, 0.3614], ["In", 0.5023, 0.254, 0.361], ["In", 0.747, 0.9938, 0.3597], ["In", 0.5013, 0.7536, 0.3601], ["In", 0.7497, 0.4973, 0.3628], ["P", 0.125, 0.125, 0.3159], ["P", 0.375, 0.375, 0.3159], ["P", 0.125, 0.625, 0.3159], ["P", 0.375, 0.875, 0.3159], ["P", 0.625, 0.125, 0.3159], ["P", 0.875, 0.375, 0.3159], ["P", 0.625, 0.625, 0.3159], ["P", 0.875, 0.875, 0.3159], ["In", 0.0, 0.0, 0.2708], ["In", 0.25, 0.25, 0.2708], ["In", 0.0, 0.5, 0.2708], ["In", 0.25, 0.75, 0.2708], ["In", 0.5, 0.0, 0.2708], ["In", 0.75, 0.25, 0.2708], ["In", 0.5, 0.5, 0.2708], ["In", 0.75, 0.75, 0.2708], ["P", 0.125, 0.375, 0.2257], ["P", 0.375, 0.125, 0.2257], ["P", 0.125, 0.875, 0.2257], ["P", 0.375, 0.625, 0.2257], ["P", 0.625, 0.375, 0.2257], ["P", 0.875, 0.125, 0.2257], ["P", 0.625, 0.875, 0.2257], ["P", 0.875, 0.625, 0.2257], ["In", 0.0, 0.25, 0.1805], ["In", 0.25, 0.0, 0.1805], ["In", 0.0, 0.75, 0.1805], ["In", 0.25, 0.5, 0.1805], ["In", 0.5, 0.25, 0.1805], ["In", 0.75, 0.0, 0.1805], ["In", 0.5, 0.75, 0.1805], ["In", 0.75, 0.5, 0.1805], ["P", 0.125, 0.125, 0.1354], ["P", 0.375, 0.375, 0.1354], ["P", 0.125, 0.625, 0.1354], ["P", 0.375, 0.875, 0.1354], ["P", 0.625, 0.125, 0.1354], ["P", 0.875, 0.375, 0.1354], ["P", 0.625, 0.625, 0.1354], ["P", 0.875, 0.875, 0.1354], ["In", 0.0029, 0.9996, 0.0891], ["In", 0.2616, 0.2406, 0.0881], ["In", 0.0011, 0.498, 0.0931], ["In", 0.2476, 0.7547, 0.0901], ["In", 0.4961, 0.0067, 0.0875], ["In", 0.7498, 0.2452, 0.0893], ["In", 0.4996, 0.5011, 0.0921], ["In", 0.7519, 0.7469, 0.092], ["P", 0.1212, 0.3666, 0.0519], ["P", 0.3862, 0.1316, 0.0356], ["P", 0.1431, 0.8962, 0.0428], ["P", 0.3596, 0.6104, 0.0476], ["P", 0.6208, 0.3746, 0.0485], ["P", 0.8746, 0.1184, 0.0402], ["P", 0.6227, 0.8663, 0.0475], ["P", 0.8857, 0.6285, 0.0484], ["In", 0.0176, 0.2418, 0.0012], ["In", 0.2569, 0.0172, 0.9824], ["In", 0.0279, 0.7458, 0.0088], ["In", 0.2241, 0.4894, 0.001], ["In", 0.4831, 0.2996, 0.9909], ["In", 0.7674, 0.9616, 0.0024], ["In", 0.4718, 0.7553, 0.0107], ["In", 0.7747, 0.481, 0.011], ["O", 0.1074, 0.8594, 0.8645], ["O", 0.9334, 0.4219, 0.5542], ["Al", 0.4455, 0.3039, 0.7417], ["O", 0.3733, 0.5099, 0.688], ["Al", 0.6425, 0.8953, 0.8262], ["O", 0.9237, 0.4082, 0.9845], ["Si", 0.5727, 0.4816, 0.7843], ["O", 0.2387, 0.4777, 0.6237], ["O", 0.7077, 0.2659, 0.7092], ["O", 0.7006, 0.9484, 0.8742], ["O", 0.386, 0.7011, 0.7602], ["O", 0.872, 0.1007, 0.49], ["O", 0.7415, 0.7913, 0.8198], ["Si", 0.2479, 0.4347, 0.4975], ["O", 0.8557, 0.0108, 0.5635], ["Si", 0.4156, 0.9096, 0.5202], ["O", 0.2882, 0.6753, 0.5766], ["O", 0.6623, 0.0125, 0.9545], ["Al", 0.0012, 0.1056, 0.8259], ["O", 0.7096, 0.8649, 0.5768], ["O", 0.2872, 0.1497, 0.5448], ["O", 0.6658, 0.0279, 0.7236], ["Al", 0.3954, 0.8049, 0.9312], ["O", 0.5533, 0.7967, 0.625], ["Al", 0.6178, 0.6423, 0.9335], ["O", 0.7893, 0.2393, 0.5438], ["O", 0.8309, 0.5599, 0.6103], ["Al", 0.0688, 0.6445, 0.6891], ["O", 0.1385, 0.0834, 0.8355], ["O", 0.1438, 0.526, 0.488], ["O", 0.4692, 0.4776, 0.6038], ["Al", 0.8044, 0.3891, 0.5284], ["O", 0.8763, 0.8347, 0.9799], ["Al", 0.3981, 0.9302, 0.8031], ["O", 0.827, 0.585, 0.8429], ["Al", 0.9882, 0.1771, 0.7305], ["Al", 0.7341, 0.1495, 0.7428], ["O", 0.1845, 0.7415, 0.503], ["Si", 0.9579, 0.3937, 0.6734], ["O", 0.972, 0.207, 0.7858], ["Al", 0.3375, 0.5376, 0.5904], ["O", 0.1185, 0.3953, 0.9464], ["Al", 0.1515, 0.1974, 0.5339], ["O", 0.4985, 0.1382, 0.9157], ["O", 0.7988, 0.6604, 0.7609], ["O", 0.8119, 0.5611, 0.5215], ["Al", 0.9968, 0.3154, 0.5823], ["Al", 0.2721, 0.8201, 0.5884], ["Si", 0.8749, 0.1343, 0.5372], ["O", 0.4181, 0.9788, 0.7557], ["O", 0.657, 0.5266, 0.9674], ["Si", 0.8593, 0.2945, 0.7962], ["O", 0.9168, 0.159, 0.8647], ["O", 0.5472, 0.6072, 0.8038], ["O", 0.6219, 0.3049, 0.6233], ["Si", 0.8223, 0.6892, 0.8078], ["O", 0.6333, 0.5469, 0.8931], ["O", 0.2031, 0.3198, 0.6736], ["Al", 0.5019, 0.4731, 0.662], ["O", 0.5105, 0.1377, 0.6807], ["O", 0.2854, 0.8821, 0.8325], ["Al", 0.4437, 0.2712, 0.8892], ["O", 0.8517, 0.3973, 0.7655], ["O", 0.3549, 0.4166, 0.4683], ["O", 0.7859, 0.8391, 0.4946], ["O", 0.9708, 0.3069, 0.7091], ["O", 0.6105, 0.6042, 0.4791], ["O", 0.4008, 0.8675, 0.4731], ["O", 0.2894, 0.908, 0.5412], ["O", 0.3646, 0.871, 0.9785], ["O", 0.2034, 0.6078, 0.7077], ["O", 0.9554, 0.7233, 0.8196], ["Al", 0.2317, 0.3272, 0.6202], ["Si", 0.2315, 0.1968, 0.7006], ["O", 0.9025, 0.9747, 0.9188], ["O", 0.6337, 0.536, 0.6555], ["O", 0.999, 0.1824, 0.5516], ["Al", 0.6375, 0.8991, 0.919], ["O", 0.9074, 0.7514, 0.5685], ["O", 0.4763, 0.9424, 0.6791], ["O", 0.5208, 0.18, 0.7643], ["O", 0.342, 0.8788, 0.6277], ["O", 0.9088, 0.7688, 0.8933], ["O", 0.8651, 0.347, 0.8422], ["O", 0.4341, 0.0725, 0.5986], ["Al", 0.1423, 0.8699, 0.5265], ["O", 0.1408, 0.6279, 0.9754], ["O", 0.9541, 0.3277, 0.6311], ["O", 0.4929, 0.8323, 0.5492], ["Si", 0.9309, 0.8495, 0.934], ["O", 0.8292, 0.4557, 0.6815], ["Al", 0.146, 0.6969, 0.9278], ["O", 0.4119, 0.7195, 0.6776], ["O", 0.1429, 0.2957, 0.58], ["Si", 0.3892, 0.181, 0.5747], ["Al", 0.788, 0.9808, 0.6954], ["O", 0.2809, 0.0017, 0.9085], ["O", 0.983, 0.6978, 0.7254], ["O", 0.3144, 0.2444, 0.7348], ["O", 0.8665, 0.0934, 0.7205], ["O", 0.7582, 0.2043, 0.7907], ["O", 0.4896, 0.8997, 0.9053], ["Al", 0.199, 0.9778, 0.8622], ["O", 0.4945, 0.3732, 0.9228], ["Si", 0.7388, 0.9916, 0.5945], ["O", 0.8522, 0.3649, 0.4767], ["O", 0.4251, 0.0511, 0.8369], ["O", 0.3628, 0.2817, 0.6062], ["Si", 0.442, 0.6928, 0.8048], ["Al", 0.9693, 0.848, 0.848], ["O", 0.2849, 0.4961, 0.5404], ["O", 0.7486, 0.3738, 0.8982], ["O", 0.456, 0.4149, 0.7757], ["Al", 0.5601, 0.3643, 0.5816], ["Al", 0.3482, 0.6414, 0.7147], ["Si", 0.8437, 0.2692, 0.8852], ["Al", 0.752, 0.4051, 0.7271], ["Al", 0.5876, 0.1293, 0.5307], ["O", 0.5185, 0.2402, 0.8439], ["O", 0.5053, 0.3506, 0.6933], ["O", 0.0582, 0.6105, 0.5657], ["Al", 0.4195, 0.03, 0.8919], ["O", 0.6186, 0.033, 0.8083], ["Al", 0.9584, 0.6284, 0.8725], ["Al", 0.1793, 0.6177, 0.5349], ["Si", 0.5268, 0.1356, 0.8128], ["O", 0.1107, 0.6474, 0.8776], ["O", 0.3428, 0.6679, 0.8371], ["O", 0.134, 0.1097, 0.4853], ["O", 0.1263, 0.8418, 0.5789], ["O", 0.4796, 0.0297, 0.5135], ["Al", 0.2291, 0.7487, 0.8558], ["O", 0.0083, 0.9095, 0.5107], ["O", 0.6323, 0.141, 0.4791], ["Al", 0.6339, 0.4156, 0.9295], ["Al", 0.8278, 0.0372, 0.877], ["O", 0.1843, 0.3142, 0.5003], ["Al", 0.226, 0.2849, 0.9415], ["O", 0.9129, 0.9767, 0.8328], ["O", 0.6539, 0.4241, 0.8175], ["O", 0.501, 0.2431, 0.5502], ["O", 0.1217, 0.1357, 0.7189], ["O", 0.2819, 0.1152, 0.6655], ["O", 0.621, 0.6617, 0.5648], ["Al", 0.5156, 0.0373, 0.7232], ["Si", 0.4474, 0.8285, 0.6543], ["O", 0.0538, 0.4939, 0.6757], ["Al", 0.9052, 0.5787, 0.5643], ["O", 0.6849, 0.7716, 0.9357], ["Si", 0.7656, 0.5611, 0.653], ["Si", 0.595, 0.7868, 0.5787], ["O", 0.5048, 0.8231, 0.8155], ["O", 0.3014, 0.2533, 0.8984], ["Si", 0.8516, 0.7248, 0.7204], ["Al", 0.4101, 0.0593, 0.6506], ["O", 0.2733, 0.7534, 0.9095], ["Al", 0.598, 0.2536, 0.6711], ["O", 0.7688, 0.9973, 0.6418], ["O", 0.6406, 0.4892, 0.7412], ["O", 0.0611, 0.8123, 0.9462], ["O", 0.6472, 0.2742, 0.9633], ["Si", 0.9823, 0.4186, 0.9386], ["Al", 0.2213, 0.4777, 0.6786], ["Al", 0.874, 0.8627, 0.535], ["O", 0.9476, 0.5297, 0.9136], ["O", 0.653, 0.4247, 0.5427], ["O", 0.6531, 0.0765, 0.5736], ["O", 0.7974, 0.6719, 0.679], ["O", 0.8254, 0.8568, 0.7178], ["Al", 0.033, 0.7371, 0.5969], ["O", 0.9422, 0.2984, 0.9192], ["O", 0.067, 0.7221, 0.6458], ["Al", 0.7265, 0.478, 0.8578], ["O", 0.1556, 0.168, 0.968], ["Al", 0.6646, 0.5707, 0.5281], ["Al", 0.6403, 0.1508, 0.9342], ["O", 0.4801, 0.6909, 0.9496], ["O", 0.7503, 0.1627, 0.8984], ["O", 0.3177, 0.3525, 0.9786]]}, "definitions": "The barrier for holes is the channel's valence edge less the insulator's, and that for electrons is the insulator's conduction edge less the channel's. By our own rule, the glass's valence edge passes over one filled level for every 20 anions, which in oxides usually puts it 0.2 to 0.7 eV under the highest, and with nitrogen can put it further. Its conduction edge passes over up to as many empty levels that are spread over fewer than ten atoms.", "run_times": ["r²SCAN and HSE06 on the channel's crystal in our DFT code (8 atoms): 28 s on 16 vCPUs (AMD EPYC).", "melt, quench and vibrations of the glass with PET-MAD, 6 runs (122 atoms): 1,939 to 2,261 s each on 4 vCPUs (AMD EPYC, Intel Xeon).", "r²SCAN relaxation of the glass in our DFT code, 6 runs (122 atoms): 97 to 336 s each on 16 vCPUs (AMD EPYC, Intel Xeon).", "levels of the glass in our DFT code, once with HSE06 and twice with dielectric-dependent PBE0, 6 runs (122 atoms): 254 to 381 s each on 16 vCPUs (Intel Xeon).", "melt and quench of the insulator on the channel with PET-MAD, 10 runs (267 atoms): 795 to 1,652 s each on 16 vCPUs (AMD EPYC, Intel Xeon).", "r²SCAN relaxation of the stack in our DFT code, 10 runs (267 atoms): 190 to 432 s each on 16 vCPUs (AMD EPYC, Intel Xeon)."]}